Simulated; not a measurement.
{"step": "Al(CH3)2* + ScCl3* → Al(CH3)2Cl* + ScCl2*", "face": "Al₃Sc(111)", "about": "Part of a network of reactions for the thermal atomic layer deposition of Al3Sc on itself. The slab was cut from the crystal at rev-vdW-DF2's lattice (a = 4.094 Å), and is 7.3 Å thick, with its lowest 50% of atoms held and Al and Sc outermost. In rev-vdW-DF2 it had the lowest surface energy of 9 endings of 5 low-index faces that aren't polar, each in its smallest cell, at chemical potentials midway between those of the film's equilibria with its two neighbouring solids. In rev-vdW-DF2's tests of this slab with Cl, CO and an adatom, a finer k-mesh than the energies' moved an energy of adsorption by up to 0.03 eV (2.3%), a wider cell (where the site was the same) by 0.04 eV (2.8%), and more held layers by 0.11 eV (7.6%), where the percentages are of those energies' mean size.", "method": "Plane-wave PAW DFT in our DFT code. rev-vdW-DF2 made the structures and vibrations, from starts that learned potentials proposed, and r²SCAN+rVV10, optB88-vdW and RPBE are single points on those structures. optB88-vdW is close kin to rev-vdW-DF2, so their agreement shows little, and RPBE has no dispersion, so it binds large fragments too weakly. A star marks what is adsorbed. Each fragment is alone in its cell on a clean face, where a film that grows is crowded and rough. Energies are electronic, with no zero-point energy unless they say so. The slab is Al48Sc16, with its lowest 32 atoms held, in a cell of 1.16 nm² by 25 Å, with a dipole correction. Its k-mesh is 2×2 shifted for structures and 3×3 shifted for energies, which are extrapolated from a Gaussian smearing of 0.2 eV. Each energy had a search for lower electronic states. rev-vdW-DF2's also tested for a magnet, and the other methods have spin only where it found one. Wavenumbers are with the slab held still, so by the reduced mass the stretch of a bond to one of its atoms is too low, by up to about half where that atom is much the lighter. Reactants and products are each at their lowest found, and apart, from runs that aren't among those timed here. For a metal complex that any cycle doses, a whole silane, H2, O2, O3 and N2O, that is only among the forms in which it lands from the gas. Atoms count as bonded within 1.22 times the sum of their covalent radii plus 0.1 Å, and hollows of different stacking aren't told apart.", "search": "The learned potential PET-MAD began 18 scans and 40 guesses with the bonds half made, and refined the lowest, which it also tried at 24 other places. Another learned potential climbed from 32 copies of the lowest tops. DFT tried 3 of the lowest paths, and a lower one may exist. Moves between sites and conformers are taken to be faster than the step. One calculator jumped between all these structures, which is the likely cause of any warning on its trajectory's energy.", "known_errors": ["Against 15 barriers of small molecules on Ru, Rh, Ir and NiAl, derived from measurements (three are those of functionals that match molecular beams, one of them RPBE), the mean absolute error was 0.41 eV (46% of the mean size) in rev-vdW-DF2, 0.50 (55%) in r²SCAN+rVV10, 0.35 (39%) in optB88-vdW and 0.16 (18%) in RPBE. On average rev-vdW-DF2 put the 7 from the gas 0.56 eV (77%) too low, the 5 splittings on the surface 0.29 eV (31%) too low and the 3 recombinations 0.28 eV (22%) too high. In rev-vdW-DF2, 29 differences between them of over 0.2 eV (0.87 on average) were 58% off, and 86% had the right sign. So rev-vdW-DF2 missed our pass mark (0.2 eV and 25%, with differences under 50% off and 85% right in sign). RPBE met it. Trends between faces are barely tested. No measured case had a halogen, a precursor or a large ligand, or was on Mo or a silicide.", "In all 26 whole reactions that were checked against tabulated enthalpies (of metal halides, carbonyls and RuO₄), all four methods put the way from the gaseous precursor to the film too far uphill, by a mean 1.6 to 1.9 eV a molecule (47% to 57% of the mean size). Their spread doesn't show this error, and how it's shared among the steps is unknown.", "A random 162 steps were searched again on PET-MAD alone, about three times as hard and from another seed. In rev-vdW-DF2 its top was over 0.1 eV lower (about 14% of a typical barrier) in 24, and that much higher in 11. Only 10 of the lower ones were converged saddles that lead to the products, and those were at most 0.5 eV lower.", "As a test of the program alone, VASP made r²SCAN+rVV10 single points on the same structures for 1099 steps of smaller fragments without spin. Its barriers differed from our DFT code's by a mean 0.004 eV (0.6% of their mean size), and by at most 0.03."], "outcome": "The top is a saddle that was converged on DFT's forces, with a negative curvature along its mode. DFT relaxations from its two sides gave the structures before and after it. Those could stop at 0.05 eV/Å, so either may be a shelf and no true minimum. It's the highest point of a path of several stages, not all of which DFT followed.", "top_above_the_reactants_eV": {"rev-vdW-DF2": 1.07, "r²SCAN+rVV10": 1.11, "optB88-vdW": 1.05, "RPBE": 1.14, "range": "0.09 eV, 8% of their mean size (0.06 eV without RPBE)"}, "reaction_energy_eV": {"rev-vdW-DF2": 0.81, "r²SCAN+rVV10": 0.86, "optB88-vdW": 0.8, "RPBE": 0.75, "range": "0.11 eV, 14% of their mean size (0.06 eV without RPBE)", "signs": "agree"}, "rates": {"about": "By transition-state theory, at kT/h over the highest in free energy of the top and the two sides, with no tunnelling, diffusion or count of equivalent paths. Where two fragments meet, a constant is per site, and is to be multiplied by both coverages. The adsorbate's atoms vibrate harmonically on a rigid slab, with imaginary modes and those under 50 cm⁻¹ raised to that, which understates the entropy of what is loosely bound.", "°C": [200, 300, 400], "forward": {"rev-vdW-DF2_zero_point_change_to_the_top_eV": -0.02, "rev-vdW-DF2_prefactor_over_the_top_at_300_°C_per_s": "1.8e+12", "log10_rate_constant_per_s": {"rev-vdW-DF2": [1.0, 2.9, 4.3], "r²SCAN+rVV10": [0.6, 2.6, 4.1], "optB88-vdW": [1.2, 3.1, 4.5], "RPBE": [0.3, 2.4, 3.9], "range": [0.9, 0.7, 0.6], "range_without_RPBE": [0.6, 0.5, 0.4]}}, "backward": {"rev-vdW-DF2_zero_point_change_to_the_top_eV": -0.02, "rev-vdW-DF2_prefactor_over_the_top_at_300_°C_per_s": "8.3e+11", "log10_rate_constant_per_s": {"rev-vdW-DF2": [9.3, 9.8, 10.1], "r²SCAN+rVV10": [9.5, 10.0, 10.2], "optB88-vdW": [9.5, 9.9, 10.2], "RPBE": [8.0, 8.7, 9.2], "range": [1.5, 1.3, 1.0], "range_without_RPBE": [0.2, 0.2, 0.1]}}}, "in_rev-vdW-DF2": {"apart": {"Al(CH3)2*": "Al to 2 Al and 1 Sc; C to 1 Sc", "ScCl3*": "Sc to 3 Al; Cl to 1 Sc (×3)", "Al(CH3)2Cl*": "Al to 2 Al and 1 Sc; Cl to 1 Sc", "ScCl2*": "Sc to 3 Al and 2 Sc; Cl to 1 Sc (×2)"}, "along_the_path": {"before": {"eV_against_the_top_on_the_structures_mesh": -0.69, "parting_Sc10–Cl12_Å": 2.49, "forming_Al1–Cl12_Å": 2.38, "bonded": "Al to 1 Al and 1 Sc; C to 1 Sc; Sc to 3 Al and 1 Sc; Cl to 1 Sc (×2)"}, "top": {"eV_against_the_top_on_the_structures_mesh": 0.0, "parting_Sc10–Cl12_Å": 4.14, "forming_Al1–Cl12_Å": 2.21, "bonded": "Al to 1 Al and 1 Sc; C to 1 Sc; Sc to 3 Al and 2 Sc; Cl to 1 Sc (×2)"}, "after": {"eV_against_the_top_on_the_structures_mesh": -0.21, "parting_Sc10–Cl12_Å": 5.16, "forming_Al1–Cl12_Å": 2.3, "bonded": "Al to 2 Al and 1 Sc; Sc to 3 Al and 2 Sc; Cl to 1 Sc (×2); Cl to 1 Al"}}, "at_the_top": {"bonds_to_the_slab_Å": {"Al1–Al(s)": [2.84], "Al1–Sc(s)": [3.01], "C6–Sc(s)": [2.72], "Sc10–Al(s)": [2.79, 2.86, 2.91], "Sc10–Sc(s)": [3.64, 3.69], "Cl11–Sc(s)": [2.61], "Cl13–Sc(s)": [2.64]}, "own_bonds_Å": {"Al1–C2": 1.97, "Al1–C6": 2.05, "Sc10–Cl11": 2.45, "Al1–Cl12": 2.21, "Sc10–Cl13": 2.45}, "bader_charge_e": -0.43, "bader_charges_e": {"Al1": 1.91, "C2": -0.71, "C6": -0.73, "Sc10": 1.48, "Cl11": -0.71, "Cl12": -0.84, "Cl13": -0.72}, "work_function_eV": {"clean": 4.43, "with_it": 4.74}, "d_band_centre_of_the_bonded_atoms_when_clean_eV": 1.95, "largest_move_of_a_slab_atom_Å": 0.33, "wavenumbers_cm-1": "40i 44 63 67 73 77 85 98 120 146 147 148 156 162 174 192 205 260 282 302 388 495 542 600 624 662 671 1170 1183 1325 1391 1398 1428 2772 2823 2919 2956 2987 3012", "structure_Å": "Al1 0.00 0.00 2.45; C2 -1.54 -0.69 3.46; H3 -1.28 -0.66 4.53; H4 -2.45 -0.08 3.33; H5 -1.80 -1.73 3.21; C6 1.71 -1.10 2.68; H7 2.38 -0.37 3.19; H8 2.34 -1.70 1.98; H9 1.45 -1.83 3.47; Sc10 4.28 0.58 1.97; Cl11 4.34 2.95 2.60; Cl12 0.59 1.98 3.22; Cl13 6.23 -0.75 2.63; Sc(s) 1.28 -1.19 0.00; Al(s) -0.21 1.30 -0.06; Sc(s) 4.15 3.71 0.12; Sc(s) 6.95 -1.17 0.12; Al(s) 4.12 -1.32 -0.23; Al(s) 2.59 1.33 -0.21; Al(s) 5.70 1.36 -0.30"}}, "notes": ["Al(CH3)2Cl* is taken as it lands from the gas, with no full bond from its Al to the slab. A form with one may be much lower, and may be the one in which it lands on another face."], "run_times": ["a search for a fragment's poses with the learned potential PET-MAD (73 atoms): 582 s on 16 vCPUs (AMD EPYC).", "a search for a step's saddles with the learned potential PET-MAD (77 atoms): 2,975 s on 16 vCPUs (AMD EPYC).", "rev-vdW-DF2 search for a saddle and its ends in our DFT code, with the learned potential PET-MAD choosing the steps, 2 runs (77 atoms): 497 to 1,229 s each on 16 vCPUs (AMD EPYC, Intel Xeon).", "rev-vdW-DF2 relaxation of a slab in our DFT code (64 atoms): 17 s on 16 vCPUs (AMD EPYC).", "rev-vdW-DF2 single point on a slab in our DFT code, with a search for lower electronic states, 3 runs (64 to 77 atoms): 14 to 198 s each on 16 vCPUs (AMD EPYC).", "r²SCAN+rVV10 single point on a slab in our DFT code, with a search for lower electronic states, 2 runs (64 to 77 atoms): 59 to 176 s each on 16 vCPUs (AMD EPYC).", "optB88-vdW single point on a slab in our DFT code, with a search for lower electronic states, 2 runs (64 to 77 atoms): 23 to 65 s each on 16 vCPUs (AMD EPYC).", "RPBE single point on a slab in our DFT code, with a search for lower electronic states, 2 runs (64 to 77 atoms): 12 to 43 s each on 16 vCPUs (AMD EPYC).", "searches for saddles and their ends with a learned potential, and not DFT (77 atoms): 31 s on one shared H100.", "rev-vdW-DF2 force constants of an adsorbate by finite differences in our DFT code, 3 runs (77 atoms): 268 to 445 s each on 16 vCPUs (AMD EPYC)."]}